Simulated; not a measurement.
{"material": "amorphous Y₀.₆Hf₀.₄O₁.₄₆N₀.₁₆ on monolayer WS₂", "family": "amorphous insulators on monolayer channels", "design": {"channel": "WS2", "host": "Y", "guest": "Hf", "share": 0.4, "nitrogen": 0.1}, "what": "one periodic stack of amorphous Y₀.₆Hf₀.₄O₁.₄₆N₀.₁₆ and monolayer WS₂, with two interfaces", "formula": "Hf17W12Y25H8N7O65S24", "method": "A stack is periodic, with one perfect trigonal prismatic sheet of 12 formula units between the two faces of a film of the insulator. The film was melted and quenched alone by the learned potential PET-MAD, with every mass set to 25 u, and four hydrogens on each face, which extra anions balance (two H₂O in an oxide). Restraints kept it within 21 Å, the anions apart, and each hydrogen on an anion near its face. That potential, with D3's dispersion, laid the sheet on the film and set the stack's height. Then r²SCAN+rVV10 relaxed its atoms for up to about eight steps at Γ, and r²SCAN at one other k-point lined up the sheet and the film's middle by the potentials at their atoms. The insulator's edges are medians over 6 cells of the glass alone, which PET-MAD quenched and r²SCAN relaxed. They are from PBE0 with 1/ε∞ of exact exchange, in one snapshot of PET-MAD's zero-point and 300 K vibrations. The sheet is cut from the 2H crystal, as r²SCAN+rVV10 relaxes that. Its edges are the free sheet's in HSE06, each moved as spin–orbit coupling moves r²SCAN's. The code is our DFT code, but for the crystal, the spin–orbit shifts and the glass's ε∞, which are VASP's.", "check_against_measurements": {"summary": "This method failed its check, against 20 barriers for holes by photoemission on MoS₂ and WS₂ of one or more layers. A change of insulator was 1.31 eV off (root mean square), where 0.5 was allowed and predicting no change gives 1.28. The values were 1.0 eV off, and the worst, one each of TiO₂ and ZnO, 2.5 eV. Three changes of channel on silica were 0.95 eV off, against 0.57. Six conduction edges by internal photoemission were from 0.4 eV too low to 1.4 eV too high. These figures are from before hydrogen was tethered to the anions in the melt. The channel's gap, which the barrier for electrons subtracts, is unchecked, as are the density, the permittivity and the bonds.", "properties": {}}, "caveats": ["The barriers rest on the dipoles of the film's faces, which the potential and the assumed amount of hydrogen set, and the standard errors leave that out. The potential feels no long-range field, and nothing keeps a film unpolarised. So a stack's barriers are for the film's middle, between faces whose own can differ by 2 eV. An insulator that is grown on a sheet may meet it quite differently, and its screening of the sheet's gap isn't included.", "A stack has a gap if r²SCAN gives it over 0.3 eV at its one k-point. The others are averaged in, and the mean is unsound if they are the majority.", "By our own rule, a cell is partly crystallised if its cations' strongest Bragg peak is over half a perfect crystal's. Glassy ones have 0.15 to 0.4 of it, and some lie between.", "The hybrid's gaps of these glasses can miss those of real films by about 2 eV either way. Silica's is 9.9 eV against a measured 8.9 (Afanas'ev and Stesmans, 2000).", "The quick quench leaves defects in some films, such as molecules of water, or silicon with under four anions."], "against_photoemission": "This very pair wasn't compared. In the check's Y₂O₃ on monolayer WS₂, the barrier for holes is 1.40 eV below one group's measured value. Nitrogen moves the valence edge, and this design may miss by another amount.", "this_stack": {"electron_barrier_ev": 2.184, "hole_barrier_ev": 0.876, "r2scan_gap_at_one_k_point_ev": 1.997}, "mean_of_all_stacks": {"electron_barrier_ev": 2.778, "hole_barrier_ev": 0.283, "percent_with_a_gap": 100.0}, "partly_crystallised": false, "strongest_bragg_peak_of_the_cations": 0.241, "closest_pair_across_without_hydrogen": {"atoms": "S–O", "angstrom": 2.91}, "hydrogens_on_no_anion": 0, "oxygens_with_two_or_more_hydrogens": 0, "quench_ps": 13.8, "structure_from_learned_potential": {"lattice_angstrom": [[10.97, 0.0, 0.0], [-5.485, 9.5, 0.0], [0.0, 0.0, 25.526]], "sites_fractional": [["W", 0.1702, 0.6819, 0.0611], ["S", 0.8373, 0.3501, 0.9998], ["S", 0.8367, 0.351, 0.1217], ["W", 0.3369, 0.0166, 0.061], ["S", 0.0054, 0.6835, 0.0004], ["S", 0.0041, 0.6832, 0.1224], ["W", 0.1702, 0.1826, 0.061], ["S", 0.8378, 0.8501, 0.0001], ["S", 0.8374, 0.85, 0.1224], ["W", 0.3373, 0.5168, 0.0614], ["S", 0.0034, 0.1827, 0.0], ["S", 0.0044, 0.1831, 0.1224], ["W", 0.5037, 0.8495, 0.0612], ["S", 0.1704, 0.516, 0.0001], ["S", 0.1699, 0.5159, 0.1227], ["W", 0.504, 0.3519, 0.0599], ["S", 0.17, 0.0158, 0.9999], ["S", 0.1709, 0.0168, 0.1223], ["W", 0.6703, 0.6839, 0.061], ["S", 0.3361, 0.3501, 0.9995], ["S", 0.3372, 0.3495, 0.1219], ["W", 0.8372, 0.0167, 0.0614], ["S", 0.5036, 0.6832, 0.0], ["S", 0.504, 0.6833, 0.1229], ["W", 0.6706, 0.1838, 0.0611], ["S", 0.3371, 0.8494, 0.9999], ["S", 0.3351, 0.8482, 0.1213], ["W", 0.8379, 0.5172, 0.0607], ["S", 0.5041, 0.1837, 0.9994], ["S", 0.5032, 0.1879, 0.1211], ["W", 0.0041, 0.8497, 0.0613], ["S", 0.6721, 0.5182, 0.9993], ["S", 0.6709, 0.5173, 0.1214], ["W", 0.0037, 0.3493, 0.0612], ["S", 0.6706, 0.0167, 0.0002], ["S", 0.6704, 0.0173, 0.1223], ["Y", 0.7639, 0.452, 0.6735], ["N", 0.8192, 0.0513, 0.3743], ["O", 0.7092, 0.7025, 0.2926], ["Hf", 0.8261, 0.6024, 0.5327], ["Y", 0.7139, 0.7271, 0.6217], ["Y", 0.2136, 0.4881, 0.7987], ["Hf", 0.6602, 0.6026, 0.4288], ["O", 0.3251, 0.0539, 0.3073], ["Y", 0.3893, 0.0663, 0.6846], ["Y", 0.5553, 0.2993, 0.7942], ["O", 0.9457, 0.9979, 0.2861], ["Hf", 0.3508, 0.3664, 0.6865], ["O", 0.5661, 0.0263, 0.3316], ["O", 0.9344, 0.1071, 0.5788], ["N", 0.9042, 0.2925, 0.467], ["O", 0.5289, 0.4518, 0.3618], ["Y", 0.1845, 0.7014, 0.7195], ["O", 0.4859, 0.7658, 0.3396], ["Y", 0.7375, 0.1079, 0.6056], ["N", 0.3355, 0.1811, 0.8438], ["N", 0.4337, 0.0145, 0.2177], ["Y", 0.07, 0.4513, 0.6292], ["O", 0.9833, 0.6204, 0.6613], ["O", 0.6913, 0.5131, 0.5903], ["Y", 0.9054, 0.2886, 0.7623], ["O", 0.5055, 0.0695, 0.6124], ["O", 0.3359, 0.7269, 0.792], ["Y", 0.4727, 0.5954, 0.2857], ["N", 0.4696, 0.5895, 0.6769], ["Y", 0.5273, 0.2785, 0.5833], ["N", 0.9358, 0.3008, 0.243], ["O", 0.1674, 0.0484, 0.5887], ["Y", 0.1178, 0.4911, 0.2883], ["O", 0.9388, 0.5495, 0.3052], ["O", 0.9135, 0.6737, 0.8951], ["O", 0.667, 0.5349, 0.7979], ["Y", 0.3026, 0.6423, 0.3973], ["O", 0.387, 0.4262, 0.765], ["O", 0.0939, 0.6225, 0.4277], ["O", 0.3609, 0.2082, 0.426], ["O", 0.2971, 0.4808, 0.3395], ["O", 0.7154, 0.3257, 0.3774], ["O", 0.3777, 0.3072, 0.5381], ["O", 0.7175, 0.067, 0.7644], ["O", 0.153, 0.2015, 0.3649], ["Hf", 0.0613, 0.4808, 0.4868], ["Hf", 0.1426, 0.0776, 0.3064], ["Y", 0.8533, 0.9518, 0.5148], ["O", 0.208, 0.1513, 0.705], ["O", 0.7033, 0.3248, 0.855], ["Y", 0.37, 0.4976, 0.5317], ["Y", 0.1341, 0.8164, 0.5917], ["Hf", 0.0252, 0.6851, 0.3641], ["Y", 0.484, 0.9702, 0.5085], ["O", 0.9064, 0.9178, 0.6599], ["O", 0.3254, 0.6447, 0.2496], ["Hf", 0.0646, 0.1141, 0.634], ["Y", 0.4891, 0.1655, 0.3674], ["O", 0.9342, 0.9429, 0.7647], ["O", 0.1932, 0.4196, 0.4417], ["Hf", 0.799, 0.9696, 0.7199], ["O", 0.4576, 0.5282, 0.4503], ["Hf", 0.4299, 0.1851, 0.2416], ["O", 0.7315, 0.4764, 0.4686], ["O", 0.9185, 0.1614, 0.6872], ["O", 0.5324, 0.4374, 0.2398], ["O", 0.692, 0.7884, 0.4019], ["O", 0.8325, 0.3325, 0.6233], ["O", 0.6202, 0.8029, 0.7625], ["O", 0.2084, 0.716, 0.3339], ["O", 0.5747, 0.082, 0.4316], ["O", 0.449, 0.8088, 0.4466], ["O", 0.0441, 0.8775, 0.3485], ["Y", 0.387, 0.8608, 0.2826], ["O", 0.4243, 0.8677, 0.7003], ["Hf", 0.5031, 0.9114, 0.7706], ["O", 0.6129, 0.2097, 0.5218], ["O", 0.7658, 0.3738, 0.7498], ["Hf", 0.4481, 0.7397, 0.6419], ["Y", 0.9716, 0.7999, 0.7127], ["O", 0.5111, 0.6876, 0.5751], ["Y", 0.142, 0.1181, 0.787], ["Hf", 0.6054, 0.9244, 0.3911], ["O", 0.0787, 0.2595, 0.7994], ["O", 0.9978, 0.3433, 0.353], ["Y", 0.7886, 0.2148, 0.3175], ["Hf", 0.9915, 0.2102, 0.4102], ["O", 0.6612, 0.8972, 0.6522], ["Y", 0.8838, 0.5578, 0.8271], ["O", 0.017, 0.4625, 0.8202], ["O", 0.8226, 0.6498, 0.3769], ["O", 0.2496, 0.1927, 0.2464], ["O", 0.0409, 0.7204, 0.7732], ["Hf", 0.8383, 0.8518, 0.3404], ["Y", 0.7109, 0.4924, 0.3084], ["Hf", 0.7216, 0.2844, 0.4555], ["O", 0.0338, 0.0877, 0.4666], ["O", 0.9156, 0.7911, 0.5693], ["O", 0.7425, 0.649, 0.6975], ["Y", 0.2298, 0.1047, 0.5022], ["O", 0.7451, 0.7123, 0.4947], ["O", 0.6017, 0.2678, 0.2872], ["O", 0.2463, 0.6833, 0.627], ["O", 0.4552, 0.0679, 0.7678], ["O", 0.2683, 0.9301, 0.5207], ["N", 0.4999, 0.3121, 0.6725], ["O", 0.1669, 0.4721, 0.5475], ["O", 0.0025, 0.5938, 0.5364], ["Hf", 0.583, 0.6105, 0.7487], ["O", 0.198, 0.3308, 0.6328], ["Hf", 0.3351, 0.3676, 0.3979], ["O", 0.1822, 0.8861, 0.6753], ["O", 0.1215, 0.4748, 0.7183], ["O", 0.6788, 0.9794, 0.5326], ["H", 0.4975, 0.0099, 0.19], ["H", 0.9604, 0.2278, 0.2295], ["H", 0.8989, 0.326, 0.2105], ["H", 0.5694, 0.4785, 0.2057], ["H", 0.9106, 0.7523, 0.9098], ["H", 0.3345, 0.2376, 0.8755], ["H", 0.3369, 0.0964, 0.8599], ["H", 0.6868, 0.3027, 0.8916]]}, "structure_after_r2scan": {"lattice_angstrom": [[10.97, 0.0, 0.0], [-5.485, 9.5, 0.0], [0.0, 0.0, 25.526]], "sites_fractional": [["W", 0.1907, 0.6852, 0.046], ["S", 0.8583, 0.3532, 0.9845], ["S", 0.8584, 0.3532, 0.1073], ["W", 0.3578, 0.0189, 0.0462], ["S", 0.0251, 0.6858, 0.9843], ["S", 0.025, 0.6858, 0.108], ["W", 0.1911, 0.1853, 0.0463], ["S", 0.8589, 0.8531, 0.9849], ["S", 0.8582, 0.8525, 0.1076], ["W", 0.3578, 0.5194, 0.0461], ["S", 0.0245, 0.1855, 0.9847], ["S", 0.0247, 0.1857, 0.1078], ["W", 0.5247, 0.8526, 0.0459], ["S", 0.191, 0.5189, 0.9844], ["S", 0.191, 0.5187, 0.1077], ["W", 0.5248, 0.3536, 0.0458], ["S", 0.1914, 0.0189, 0.9846], ["S", 0.1917, 0.0188, 0.108], ["W", 0.6916, 0.6862, 0.0459], ["S", 0.3573, 0.3525, 0.9846], ["S", 0.3578, 0.3528, 0.1077], ["W", 0.8579, 0.0193, 0.0464], ["S", 0.5245, 0.686, 0.9845], ["S", 0.5248, 0.686, 0.1075], ["W", 0.6913, 0.1865, 0.0462], ["S", 0.3575, 0.8523, 0.9844], ["S", 0.3575, 0.8505, 0.1068], ["W", 0.8587, 0.5203, 0.0459], ["S", 0.5245, 0.1861, 0.9846], ["S", 0.5247, 0.188, 0.1073], ["W", 0.0251, 0.8518, 0.0461], ["S", 0.6918, 0.5201, 0.9843], ["S", 0.6914, 0.5198, 0.1076], ["W", 0.0248, 0.3523, 0.0461], ["S", 0.6916, 0.0199, 0.9847], ["S", 0.6907, 0.0195, 0.108], ["Y", 0.7565, 0.4624, 0.6802], ["N", 0.8174, 0.0435, 0.3788], ["O", 0.7082, 0.6961, 0.2969], ["Hf", 0.8192, 0.5977, 0.5393], ["Y", 0.6954, 0.7275, 0.6239], ["Y", 0.2076, 0.4893, 0.8038], ["Hf", 0.6594, 0.6002, 0.4362], ["O", 0.3233, 0.0537, 0.313], ["Y", 0.3857, 0.0653, 0.6909], ["Y", 0.5475, 0.3031, 0.798], ["O", 0.9424, 0.9909, 0.2909], ["Hf", 0.3494, 0.3689, 0.6907], ["O", 0.5639, 0.0235, 0.3367], ["O", 0.9446, 0.1598, 0.5856], ["N", 0.9038, 0.2912, 0.4697], ["O", 0.5249, 0.4488, 0.3671], ["Y", 0.1688, 0.6969, 0.7235], ["O", 0.4805, 0.7646, 0.3431], ["Y", 0.7314, 0.1114, 0.6104], ["N", 0.3263, 0.1831, 0.8473], ["N", 0.4202, 0.0174, 0.2183], ["Y", 0.0539, 0.4428, 0.6324], ["O", 0.9765, 0.6234, 0.6649], ["O", 0.6731, 0.5128, 0.5948], ["Y", 0.8994, 0.2927, 0.7664], ["O", 0.5008, 0.0636, 0.6212], ["O", 0.3249, 0.7249, 0.7971], ["Y", 0.4704, 0.5926, 0.2925], ["N", 0.4647, 0.5917, 0.6805], ["Y", 0.5407, 0.2746, 0.5895], ["N", 0.9317, 0.3038, 0.2452], ["O", 0.1067, 0.035, 0.5795], ["Y", 0.1145, 0.4892, 0.2931], ["O", 0.9351, 0.5438, 0.3107], ["O", 0.8847, 0.7004, 0.8896], ["O", 0.6573, 0.538, 0.8011], ["Y", 0.2986, 0.6422, 0.4013], ["O", 0.3795, 0.4286, 0.7687], ["O", 0.0916, 0.6231, 0.4317], ["O", 0.3603, 0.2051, 0.4309], ["O", 0.2957, 0.4805, 0.346], ["O", 0.7131, 0.318, 0.3843], ["O", 0.3764, 0.2875, 0.5481], ["O", 0.7071, 0.0722, 0.7667], ["O", 0.1544, 0.2011, 0.3704], ["Hf", 0.0606, 0.4791, 0.4904], ["Hf", 0.1385, 0.0744, 0.3124], ["Y", 0.8934, 0.9717, 0.5318], ["O", 0.1952, 0.1545, 0.7067], ["O", 0.6962, 0.3341, 0.8599], ["Y", 0.3556, 0.4759, 0.5445], ["Y", 0.125, 0.8031, 0.5957], ["Hf", 0.0219, 0.6825, 0.3688], ["Y", 0.4918, 0.9503, 0.5171], ["O", 0.8934, 0.9307, 0.6593], ["O", 0.3249, 0.6433, 0.2541], ["Hf", 0.0582, 0.1281, 0.6382], ["Y", 0.4885, 0.1613, 0.3741], ["O", 0.9264, 0.9477, 0.7652], ["O", 0.195, 0.4252, 0.4468], ["Hf", 0.7875, 0.974, 0.7228], ["O", 0.4591, 0.5104, 0.4626], ["Hf", 0.4243, 0.1843, 0.2492], ["O", 0.7122, 0.4585, 0.4787], ["O", 0.9122, 0.1699, 0.6911], ["O", 0.5297, 0.4305, 0.2438], ["O", 0.6756, 0.7722, 0.4028], ["O", 0.8102, 0.3374, 0.6278], ["O", 0.6137, 0.8078, 0.7683], ["O", 0.2058, 0.7165, 0.337], ["O", 0.5701, 0.0733, 0.4391], ["O", 0.4487, 0.8021, 0.4513], ["O", 0.0406, 0.8745, 0.3547], ["Y", 0.3852, 0.8597, 0.2855], ["O", 0.4084, 0.8632, 0.7067], ["Hf", 0.4922, 0.91, 0.7763], ["O", 0.6278, 0.1891, 0.5327], ["O", 0.7648, 0.386, 0.7564], ["Hf", 0.4341, 0.7389, 0.6473], ["Y", 0.9669, 0.8118, 0.7101], ["O", 0.4878, 0.6862, 0.5786], ["Y", 0.1313, 0.1187, 0.7903], ["Hf", 0.6037, 0.9202, 0.3956], ["O", 0.0688, 0.2602, 0.804], ["O", 0.9963, 0.3357, 0.3559], ["Y", 0.7863, 0.2128, 0.3218], ["Hf", 0.9887, 0.2036, 0.4148], ["O", 0.6454, 0.8976, 0.658], ["Y", 0.8748, 0.5632, 0.8274], ["O", 0.0129, 0.4714, 0.8235], ["O", 0.8188, 0.6417, 0.3829], ["O", 0.2449, 0.1922, 0.2528], ["O", 0.0258, 0.7265, 0.7729], ["Hf", 0.8345, 0.8453, 0.3458], ["Y", 0.7085, 0.4884, 0.3144], ["Hf", 0.7171, 0.2754, 0.463], ["O", 0.0422, 0.093, 0.4709], ["O", 0.9007, 0.7741, 0.5817], ["O", 0.7362, 0.6604, 0.7009], ["Y", 0.2376, 0.098, 0.5055], ["O", 0.7782, 0.7253, 0.4938], ["O", 0.5999, 0.2636, 0.2934], ["O", 0.231, 0.6769, 0.6329], ["O", 0.4469, 0.0681, 0.7741], ["O", 0.2795, 0.93, 0.5308], ["N", 0.4966, 0.3111, 0.6795], ["O", 0.16, 0.4715, 0.5526], ["O", 0.9959, 0.5899, 0.5407], ["Hf", 0.5762, 0.6165, 0.7527], ["O", 0.2085, 0.3428, 0.6332], ["Hf", 0.3357, 0.3677, 0.405], ["O", 0.1771, 0.8933, 0.6747], ["O", 0.1107, 0.4719, 0.7218], ["O", 0.6912, 0.9611, 0.5439], ["H", 0.4374, 0.9853, 0.183], ["H", 0.9565, 0.2304, 0.2325], ["H", 0.8942, 0.3274, 0.2125], ["H", 0.5682, 0.4734, 0.2103], ["H", 0.8399, 0.7565, 0.8858], ["H", 0.3249, 0.2399, 0.8787], ["H", 0.327, 0.0985, 0.8636], ["H", 0.6792, 0.3073, 0.8961]]}, "definitions": "The barrier for holes is the channel's valence edge less the insulator's, and that for electrons is the insulator's conduction edge less the channel's. By our own rule, the glass's valence edge passes over one filled level for every 20 anions, which in oxides usually puts it 0.2 to 0.7 eV under the highest, and with nitrogen can put it further. Its conduction edge passes over up to as many empty levels that are spread over fewer than ten atoms.", "run_times": ["r²SCAN and HSE06 on the channel in our DFT code, 2 runs (3 to 12 atoms): 22 to 28 s each on 16 vCPUs (AMD EPYC, Intel Xeon).", "melt, quench and vibrations of the glass with PET-MAD, 6 runs (97 atoms): 1,439 to 2,413 s each on 4 vCPUs (AMD EPYC).", "r²SCAN relaxation of the glass in our DFT code, 6 runs (97 atoms): 101 to 722 s each on 16 vCPUs (AMD EPYC, Intel Xeon).", "levels of the glass in our DFT code, once with HSE06 and twice with dielectric-dependent PBE0, 6 runs (97 atoms): 387 to 1,169 s each on 16 vCPUs (AMD EPYC, Intel Xeon).", "melt and quench of the film with PET-MAD, 16 runs (122 atoms): 1,320 to 3,031 s each on 4 vCPUs (AMD EPYC).", "relaxation of the sheet on the film with PET-MAD and D3, 16 runs (158 atoms): 363 to 605 s each on 4 vCPUs (AMD EPYC).", "r²SCAN+rVV10 relaxation of the stack in our DFT code, 15 runs (158 atoms): 81 to 156 s each on 16 vCPUs (AMD EPYC, Intel Xeon).", "r²SCAN+rVV10 relaxation of the stack in our DFT code, with no result as it stopped with an error, 2 runs: 309 to 461 s each on 16 vCPUs (AMD EPYC)."]}